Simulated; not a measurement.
{"property": "capture of carriers at a defect's level", "host": "α-Al₂O₃", "formula": "Al2O3", "space_group": "R-3c", "defect": "Te on a site of O", "symbol": "Te_O", "level": "(+2/+1)", "series": ["Capture at the levels of Te_O in α-Al₂O₃", "Capture at the (+2/+1) level of Te_O in α-Al₂O₃, alone and with a neighbouring defect", "Capture at the (+2/+1) level of defects on a site of O in α-Al₂O₃", "Capture at the (+2/+1) level of Te on an anion's site, in several hosts"], "method": "Every value is calculated by DFT, and not measured, in our plane-wave PAW DFT code. Each is under its method's name: the screened hybrid HSE06; DD-r²SCAN, which is r²SCAN with a share of 1/ε∞ = 0.322 of unscreened exact exchange; the middle-range hybrid HISS; or plain r²SCAN, whose gap is too narrow. The cell has 190 sites, on r²SCAN's lattice, with one mean-value k-point and smooth cutoffs centred on 510 eV (HSE06 and HISS) and 540 eV (DD-r²SCAN and r²SCAN). Each charge's start came from a search of many sites, shapes and spins in r²SCAN and HSE06. HSE06 relaxed those starts. To find two states that a downhill path joins, one charge's structure is then given the other charge and relaxed. Each method relaxed both states at those spins, and followed each along the line through the minima, with closed shells kept unpolarised. Lower electronic states were searched for at both minima's structures, and not at the other points. The points take a looser SCF tolerance than the default, which moved a test's energy by under 0.2 meV. Where the carrier leaves its orbital on the defect, the difference of the two curves is extended as a straight line. Levels have Kumagai and Oba's correction (Phys. Rev. B 89, 195205), and count from that method's own band edges. The ions beyond the cell are added, as a second vibration that a point charge displaces, to the relaxation energies, Huang–Rhys factors, light, barriers and cross-sections. Cross-sections follow Alkauskas, Yan and Van de Walle (Phys. Rev. B 90, 075202), on each method's anharmonic curves. All take HSE06's electron–phonon coupling with the bands within 26 meV of the edge, uncorrected for the cell's charge, and a point charge's Sommerfeld factor at HSE06's harmonic mean mass. That analysis is by our own code. There is no spin–orbit coupling, dispersion term, vibrational entropy or narrowing of the gap by vibrations.", "lab_check": {"result": "This kind missed most of the marks that were set before it was compared with measurements. Only its levels passed. The figures are HSE06's, mostly for Si, Ge and GaN, and no gate oxide or silicon nitride was checked.", "levels": "Passed in HSE06 and DD-r²SCAN, and missed in the other two. 55 of 57 were found, and missed by 0.13 eV on average (10% of the gap), and by up to 0.67. DD-r²SCAN's missed by 0.13, HISS's by 0.18 and r²SCAN's by 0.28. Differences within a host missed by 0.14 eV, which is 90% of their mean size, though those over 0.2 eV had the right sign in 93% of pairs. The only three in oxides (Ga₂O₃ and ZnO) were all about 0.4 eV too shallow (34 to 71% of their depth). HSE06's gaps of GaN and AlN are 8% too narrow, and the other hybrids' 5 to 16% too wide. Oxides' gaps may be further off.", "relaxation_energies": "Missed. 20 were too large by 0.17 eV on average (53% of the measured mean), as an offset and not a factor, and the other hybrids' were larger still. In GaN about 0.07 eV of that comes from how the measured ones are defined. Changes within a host were good to 28%, and those over 0.1 eV had the right sign in 96% of pairs. Ten phonon energies were 37% too low, largely as they leave out the ions beyond the cell.", "light": "Missed. All 16 energies were too low, by 0.45 eV on average (17%; DD-r²SCAN's missed by 12% and HISS's by 11%) and by up to 1.3 in ZnO, though changes over 0.2 eV within a host all had the right sign. Ten widths in GaN were within 11% on average, but their order was unreliable.", "cross_sections": "Missed badly. 30 of 44 got a value. The 16 that release under three times their relaxation energy were off by a median factor of 10, and by up to 10⁵. The other 14 were off by a median factor of about 6,000, and by up to 10¹⁰ or more, nearly all too low, as were all 7 at attractive centres.", "barriers": "Missed. The cross-sections' own had a value for only 11, which missed by 0.02 eV on average, or as much as their size. Of the 16 classical barriers on the curves, 8 were under 0.1 eV, and the rest were 0.12 to 2.3 eV. So a high barrier or a small cross-section here doesn't show that the real capture is slow."}, "known_error": "A random sample, of 69 levels of 25 defects, was repeated in HSE06 in a cell about twice as large, at one k-point. In gaps over 2 eV the levels moved by 0.3% of the gap on average, the relaxation energies by 1.5% of their mean and the barriers by 5% of theirs. In narrower gaps those were 1.3%, 7% and 27%, the last mostly in a few cases. Cross-sections typically moved under twofold, but at worst by over 10⁵ (in Ge). By the later, fuller set of those repeats, about one in nine distances between the minima, and one in seven Huang–Rhys factors, moved by 10% or more. Searching 26 crossings in all coordinates changed their barriers by about 20% of their mean, and lowered 5 by over 0.1 eV. In a small cell, VASP's HSE06 repeated 172 sums of the two relaxation energies to 0.3% of their mean in the wider gaps, and to 0.5% in the narrower. In one more it ended in another electronic state, and was 55% higher. A barrier that rests on an extended curve is rough. Searching 47 defects again, with three times the random moves, found a state that was over 0.1 eV lower at 5 of their 154 stable charges (3%), all in oxides.", "definitions": "Q is the mass-weighted distance along the straight line from the higher charge's minimum (x = 0) to the lower's (x = 1). A charge's relaxation energy is its energy at the other's structure above its own minimum. Its phonon energy is from the cell's curvature along Q about that minimum, and its Huang–Rhys factor counts the phonons in its relaxation. A barrier on the curves is the least classical energy at which the two states meet, with the carrier at its band's edge. Tunnelling or a crossing off the line can make a real activation energy far lower, and a repulsive centre's field adds to it. Marcus's is (released − λ)²/4λ, for the mean relaxation energy λ, where the two are within twofold. A capture is inverted if it releases more than the final charge's relaxation energy. Light's energies are vertical ones, between the level and that band's edge. They're given where they lie in the gap and both charges keep the carrier on the defect, and don't show that it glows. A width is at half height, for a Gaussian. It takes one vibration along the line for all those in the cell, and so is narrower than they would give wherever soft and stiff ones both take part. A cross-section is for direct capture by many phonons alone, into one final structure, and is the coefficient over √(3kT/m), with the density-of-states mass. It leaves out capture through excited or hydrogen-like states, other vibrations, Auger capture and light, so a real one can be far larger. The carrier is taken to be in its band, though many oxides trap holes by themselves. A host's atom between the sites, with an empty site beside it, has sometimes just swung aside by about 1 Å, with its bonds whole. A small v is a vacancy.", "band_gap_eV": {"HSE06": 8.11, "DD-r²SCAN": 10.15, "HISS": 9.45, "r²SCAN": 7.15}, "level_above_valence_band_eV": {"HSE06": 3.54, "DD-r²SCAN": 4.49, "HISS": 4.18, "r²SCAN": 2.68}, "distance_between_the_minima_u½Å": {"HSE06": 2.6, "DD-r²SCAN": 2.75, "HISS": 2.76, "r²SCAN": 2.54}, "longest_move_of_an_atom_Å": {"HSE06": 0.24, "DD-r²SCAN": 0.25, "HISS": 0.25, "r²SCAN": 0.24}, "part_of_each_relaxation_energy_from_ions_beyond_the_cell_eV": 0.39, "states": [{"charge": 2, "net_spin_μB": 0, "structure_in_HSE06": "One Al lies between the sites, with 4 O at 1.73 to 1.90 Å and 1 Te at 2.39 Å. One Te lies 0.68 Å from a 4-fold site of O, with 2 O at 2.02 to 2.61 Å and 4 Al at 2.39 to 2.79 Å. A 6-fold site of Al is empty, 1.24 Å from the Al and 1.31 Å from the Te. Those two atoms are 2.39 Å apart.", "relaxation_energy_eV": {"HSE06": 1.68, "DD-r²SCAN": 1.84, "HISS": 1.87, "r²SCAN": 1.54}, "phonon_energy_meV": {"HSE06": 46, "DD-r²SCAN": 47, "HISS": 48, "r²SCAN": 45}, "Huang_Rhys_factor": {"HSE06": 31.0, "DD-r²SCAN": 34.0, "HISS": 35.0, "r²SCAN": 29.0}}, {"charge": 1, "net_spin_μB": 1, "structure_in_HSE06": "One Al lies between the sites, with 4 O at 1.72 to 1.98 Å and 1 Te at 2.37 Å. One Te lies 0.52 Å from a 4-fold site of O, with 4 Al at 2.35 to 2.59 Å and 8 O at 2.40 to 2.93 Å. A 6-fold site of Al is empty, 1.13 Å from the Al and 1.41 Å from the Te. Those two atoms are 2.37 Å apart. Only an atom's twelve nearest neighbours are counted, and others may be as near as the last.", "relaxation_energy_eV": {"HSE06": 1.83, "DD-r²SCAN": 1.97, "HISS": 1.99, "r²SCAN": 1.76}, "phonon_energy_meV": {"HSE06": 40, "DD-r²SCAN": 40, "HISS": 40, "r²SCAN": 40}, "Huang_Rhys_factor": {"HSE06": 39.0, "DD-r²SCAN": 43.0, "HISS": 44.0, "r²SCAN": 37.0}}], "electron_capture": {"reaction": "Te_O(+2) + e⁻ → Te_O(+1)", "centre": "attractive", "energy_released_eV": {"HSE06": 4.58, "DD-r²SCAN": 5.66, "HISS": 5.27, "r²SCAN": 4.47}, "barrier_on_the_curves_eV": {"DD-r²SCAN": "over 2.5"}, "Marcus's_barrier_eV": {"HSE06": 1.14, "DD-r²SCAN": 1.84, "HISS": 1.44, "r²SCAN": 1.21}, "emitted_light_eV": {"HSE06": 2.75, "DD-r²SCAN": 3.69, "HISS": 3.28, "r²SCAN": 2.72}, "its_width_at_0_K_eV": {"HSE06": 0.76, "DD-r²SCAN": 0.78, "HISS": 0.78, "r²SCAN": 0.76}, "absorbed_light_that_frees_the_carrier_eV": {"HSE06": 6.25, "DD-r²SCAN": 7.5, "HISS": 7.14, "r²SCAN": 6.01}, "doubts_on_the_cross_section": "An attractive centre often captures much faster through its hydrogen-like states.", "direct_multiphonon_cross_section_at_300_K_cm²": {"HSE06": 5.1e-23, "DD-r²SCAN": "under 1e-24", "HISS": "under 1e-24", "r²SCAN": 8.3e-23}, "in_HSE06": {"coupling_eV_per_u½Å": 0.026, "coupling_taken_at": "Te_O(+1)", "Sommerfeld_factor_at_300_K": 20.0, "coefficient_at_300_K_cm³_per_s": 9.7e-16, "cross_section_cm²": {"150 K": 1.6e-23, "450 K": 3.5e-22}, "its_activation_energy_near_300_K_eV": 0.09}}, "hole_capture": {"reaction": "Te_O(+1) + h⁺ → Te_O(+2)", "centre": "repulsive", "energy_released_eV": {"HSE06": 3.54, "DD-r²SCAN": 4.49, "HISS": 4.18, "r²SCAN": 2.68}, "Marcus's_barrier_eV": {"HSE06": 0.45, "DD-r²SCAN": 0.87, "HISS": 0.66, "r²SCAN": 0.16}, "emitted_light_eV": {"HSE06": 1.86, "DD-r²SCAN": 2.64, "HISS": 2.31, "r²SCAN": 1.14}, "its_width_at_0_K_eV": {"HSE06": 0.68, "DD-r²SCAN": 0.7, "HISS": 0.7, "r²SCAN": 0.65}, "absorbed_light_that_frees_the_carrier_eV": {"HSE06": 5.36, "DD-r²SCAN": 6.46, "HISS": 6.17, "r²SCAN": 4.43}, "direct_multiphonon_cross_section_at_300_K_cm²": {"HSE06": "under 1e-24", "DD-r²SCAN": "under 1e-24", "HISS": "under 1e-24", "r²SCAN": 2.8e-23}, "in_HSE06": {"coupling_eV_per_u½Å": 0.0006, "coupling_taken_at": "Te_O(+2)", "Sommerfeld_factor_at_300_K": 0.0013}}, "agreement_between_methods": {"the_level_lies": {"in the gap's lower half": "HSE06, DD-r²SCAN, HISS and r²SCAN"}, "the_lower_barrier_on_the_curves_is": {"the hole's": "HSE06, DD-r²SCAN, HISS and r²SCAN"}, "the_electron's_capture_is": {"inverted": "HSE06, DD-r²SCAN, HISS and r²SCAN"}, "the_hole's_capture_is": {"inverted": "HSE06, DD-r²SCAN, HISS and r²SCAN"}, "range_of_λ_among_the_hybrids_as_percent_of_its_mean": 10}, "atoms_in_HSE06": {"orbital_that_takes_the_carrier": "By Löwdin's projections at x = 0.5 and one k-point, which can make like atoms differ, it has 50% on Te1 (mostly p), 18% on O5 (mostly p), 7% on Al5 (mostly p) and 5% on O7 (mostly p), and 1% on the half of the atoms that is furthest from the defect.", "bonds_and_near_distances_that_change_most_Å_from_+2_to_+1": ["O5–Te1 2.022 → 2.402", "Al7–O7 2.264 → 2.023", "Al5–Te1 2.786 → 2.590", "O5–Al4 2.176 → 1.987", "Al6–O5 1.981 → 1.875", "Al6–Te1 3.083 → 3.174"], "columns": "atom | place at x = 0, in Å from the defect's middle | move to x = 1, in Å | moments at x = 0 and 1, in μB | Bader charges likewise", "nearest_atoms": ["Te1 | -1.20 0.09 0.15 | -0.07 -0.07 0.13 | 0.00 0.47 | -0.20 -0.83", "Al1 | 1.18 0.02 0.11 | -0.09 -0.01 -0.05 | 0.00 0.01 | 2.53 2.53", "O1 | 0.99 1.66 0.64 | -0.01 -0.02 -0.01 | 0.00 0.00 | -1.74 -1.75", "O2 | 1.12 -1.66 0.57 | -0.01 0.00 0.00 | 0.00 0.00 | -1.73 -1.73", "O3 | 1.55 -0.18 -1.60 | 0.02 0.00 -0.01 | 0.00 0.00 | -1.72 -1.73", "O4 | 3.02 -0.13 0.56 | -0.01 -0.02 -0.01 | 0.00 0.00 | -1.74 -1.74", "O6 | -0.80 -1.53 -1.85 | 0.01 0.01 0.01 | 0.00 0.02 | -1.69 -1.70", "Al2 | 2.51 -1.73 -0.86 | 0.01 0.02 0.01 | 0.00 0.00 | 2.58 2.58", "Al3 | -2.46 1.55 1.59 | -0.01 0.02 -0.01 | 0.00 0.01 | 2.54 2.54", "Al4 | -0.01 -0.23 -2.91 | -0.01 0.06 0.04 | 0.00 0.00 | 2.59 2.59", "Al5 | -2.51 -1.58 1.96 | 0.04 0.02 0.00 | 0.00 0.07 | 2.57 2.55", "O7 | -0.77 -1.47 2.53 | 0.04 -0.11 0.16 | 0.00 0.06 | -1.69 -1.72", "Al6 | 0.05 2.78 -0.71 | -0.02 -0.06 -0.06 | 0.00 0.01 | 2.59 2.59", "Al7 | 0.05 -2.90 4.08 | -0.02 0.04 -0.03 | 0.00 0.01 | 2.59 2.59"]}, "curves_in_HSE06": {"columns": "x | Q in u½Å | the cell's energy in eV above its own minimum, of Te_O(+2) | of Te_O(+1). Brackets mark a point that the curve leaves out, as one charge's electrons are changing their state there or before it, and a dash one that wasn't obtained.", "points": ["-0.99 | -2.57 | 2.654 | (6.891)", "-0.77 | -2.01 | 1.445 | 5.183", "-0.54 | -1.41 | 0.639 | 3.730", "-0.30 | -0.79 | 0.180 | 2.549", "0.00 | 0.00 | 0.000 | 1.431", "0.25 | 0.65 | 0.099 | 0.782", "0.50 | 1.30 | 0.365 | 0.340", "0.75 | 1.95 | 0.765 | 0.084", "1.00 | 2.60 | 1.281 | 0.000", "1.32 | 3.43 | 2.099 | 0.136", "1.68 | 4.35 | 3.189 | 0.602", "2.03 | 5.27 | 4.475 | 1.407", "2.39 | 6.22 | (6.014) | 2.606"]}, "host_crystal": {"primitive_cell_Å": ["-4.7596 0.0000 0.0000", "2.3798 -4.1219 0.0000", "-2.3798 1.3740 4.3321"], "supercell_matrix": [[-2, -3, -1], [0, 2, -1], [3, 0, -1]], "nearest_image_Å": 12.7, "means_over_directions_in_r²SCAN": {"optical_permittivity": 3.1, "static_permittivity": 10.1, "mean_longitudinal_optical_phonon_meV": 108}, "masses_of_one_band_and_valley_in_HSE06": {"electron": {"density_of_states": 0.38, "harmonic_mean": 0.38}, "hole": {"density_of_states": 2.1, "harmonic_mean": 0.9}}}, "run_times": ["HSE06 relaxation and search for lower electronic states in our DFT code, 3 runs (190 atoms): 19 to 23 s each on one H100.", "HSE06 in our DFT code: both charges' relaxations, the points of both curves, and the searches for lower electronic states (190 atoms): 160 s on one H100.", "HSE06 relaxation of the perfect supercell, and band edges in the primitive cell, in our DFT code (190 atoms): 22 s on one H200.", "HSE06 electron–phonon couplings with the band edges in our DFT code (190 atoms): 104 s on one H100.", "DD-r²SCAN in our DFT code: both charges' relaxations, the points of both curves, and the searches for lower electronic states (190 atoms): 233 s on one H100.", "DD-r²SCAN relaxation of the perfect supercell, and band edges in the primitive cell, in our DFT code (190 atoms): 14 s on one H200.", "HISS in our DFT code: both charges' relaxations, the points of both curves, and the searches for lower electronic states (190 atoms): 265 s on one H100.", "HISS relaxation of the perfect supercell, and band edges in the primitive cell, in our DFT code (190 atoms): 28 s on one H200.", "r²SCAN in our DFT code: both charges' relaxations, the points of both curves, and the searches for lower electronic states (190 atoms): 685 s on 32 vCPUs (AMD EPYC 9755).", "r²SCAN relaxation of the perfect supercell, and band edges in the primitive cell, in our DFT code (190 atoms): 12 s on 32 vCPUs (AMD EPYC)."]}